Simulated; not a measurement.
{"formula": "La4BiSe2S", "space_group": "Imma", "property": "Bader charges", "method": {"name": "r²SCAN+rVV10, with Bader's analysis of the density", "program": "our DFT code", "known_error": "In our tests on over 100 crystals, our DFT code's and VASP's mean charges of an element differed by 0.01 e in the median, and by about 0.3 e at most, in perchlorates, where our DFT code's match a calculation with all the electrons."}, "notes": ["Sites are numbered by element in the order of the structure's list, and are given only where an element's atoms differ by 0.05 e or more.", "A Bader charge is not an oxidation state: in a salt it's usually smaller, and in an alloy it also counts how the atoms share the space.", "Our own script averages the atoms' charges, and gives any maximum of the density on a bond between two like atoms of a non-metal or metalloid to those atoms.", "Electrons between the atoms, as in an electride, count as an atom's unless the density has a maximum there.", "The values leave out spin–orbit coupling."], "values": {"mean_charges_e": {"La": 1.55, "Bi": -1.61, "Se": -1.51, "S": -1.56}, "charges_of_unlike_sites_e": {"La1": 1.58, "La2": 1.52, "Se1": -1.57, "Se2": -1.46}, "mean_basin_volumes_Å3": {"La": 23.9, "Bi": 42.6, "Se": 33.7, "S": 30.4}}, "structure": {"cell": {"a": 8.731, "b": 8.744, "c": 12.363}, "sites": [["La", "8h", 0, 0.0102, 0.7428], ["La", "8i", 0.2347, 0.25, 0.5057], ["Bi", "4a", 0, 0, 0], ["Se", "4b", 0, 0, 0.5], ["Se", "4c", 0.25, 0.25, 0.25], ["S", "4d", 0.25, 0.25, 0.75]], "relaxed_in": "r²SCAN+rVV10", "starting_structure": "a calculated one from the Alexandria database"}, "ground_state": {"method": "r²SCAN+rVV10", "program": "our DFT code", "energy_above_hull_meV_per_atom": 54, "magnetic_order": "none"}, "run_times": {"this_property": ["Our DFT code, r²SCAN+rVV10 single point with Bader charges (16 atoms, 192 k-points): 28 s on 16 vCPUs (Intel Xeon)."]}}